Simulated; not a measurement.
{"formula": "CuGa2SeS3", "space_group": "P1", "property": "dielectric response", "method": {"name": "PBEsol+U (U = 7 eV on Cu) perturbation theory, at 0 K", "program": "dft", "known_error": "In our tests of PBEsol on magnetic insulators, nearly all with a U, the electronic permittivity was typically 17% above the measured one (17 crystals, whose mean errors ran from 5 to 40%), and the static one typically 15% off, mostly too high, and at worst by about 43% (19, many measured at room temperature)."}, "notes": ["HSE06, or a U, can also open a gap in a crystal that is really a metal, and an insulator's response then doesn't apply to it.", "The remaining notes are on the crystal's structure and ground state.", "r²SCAN can give a metal moments that are too large, or that the real one lacks, and can choose the wrong order."], "caution": "Some of these results are doubtful; see the notes after them.", "values": {"static_permittivity": null, "electronic_permittivity": null, "ionic_permittivity": null, "refractive_index": null, "principal_refractive_indices": null, "birefringence": null, "reflectance_below_the_gap": null, "electronic_polarisability_Å3_per_formula_unit": null, "static_permittivity_tensor": null, "electronic_permittivity_tensor": null, "born_charges_e": null, "infrared_active_frequencies_cm-1": null, "permittivity_that_each_adds": null, "other_optical_frequencies_cm-1": null, "highest_polar_longitudinal_frequency_cm-1": null}, "structure": {"cell": {"a": 5.355, "b": 5.391, "c": 6.327, "alpha": 113.67, "beta": 114.67, "gamma": 90.48}, "sites": [["Cu", "1a", 0, 0, 0], ["Ga", "1a", 0.5201, 0.491, 0.0096], ["Ga", "1a", 0.7782, 0.2543, 0.5176], ["Se", "1a", 0.3811, 0.8676, 0.2752], ["S", "1a", 0.1509, 0.1178, 0.7584], ["S", "1a", 0.6437, 0.6211, 0.7576], ["S", "1a", 0.9013, 0.3785, 0.2648]], "relaxed_in": "r²SCAN", "starting_structure": "a calculated one from the Open Quantum Materials Database"}, "ground_state": {"method": "r²SCAN", "program": "dft", "energy_above_hull_meV_per_atom": 83, "magnetic_order": "ferromagnetic"}, "notes_on_the_results": {"notes": ["No permittivity is given. In r²SCAN the gap is under 0.3 eV, so the crystal was relaxed again in PBEsol+U, with a U of 7 eV on Cu. These results are for that crystal, and the structure that is given is the one from which it began. The new cell is 4.4% smaller. In PBEsol+U the crystal has no gap, so it screens a steady field completely.", "The crystal has no gap in r²SCAN, and a separate run found one of 0.41 eV in HSE06."]}, "run_times": {"this_property": ["PBEsol+U single point (7 atoms, 72 k-points, spin-polarised): 45 s on 4 vCPUs (Intel Xeon).", "PBEsol+U single point (7 atoms, 720 k-points): 30 s on 16 vCPUs (Intel Xeon).", "PBEsol+U relaxation, 2 runs (7 atoms): 29 s (294 k-points, 6 steps) and 74 s (720 k-points, 4 steps) on 16 vCPUs (Intel Xeon).", "PBEsol+U single point with band energies (7 atoms, 720 k-points, bands at 894 k-points): 36 s on 16 vCPUs (Intel Xeon).", "Together these used 48 vCPU-minutes."]}}